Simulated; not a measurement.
{"formula": "ZnCoF5", "space_group": "P2_1/c", "property": "orbital make-up of the electronic states", "method": {"name": "r²SCAN+U (U = 2.3 eV on Co), with Löwdin's projections of the states", "program": "our DFT code", "known_error": "In our tests on eleven compounds of Cr to Ni, VASP's U, which acts on other orbitals than our DFT code's, gave the d states 1 to 9 points more of the valence edge, in one made the lowest empty state another band's, and moved the d states' centre up by up to 0.4 eV and the anion's p down by up to 0.6 in the five where those were compared, while another choice of orbitals often changes a share by 10 to 60% of itself."}, "notes": ["Our DFT code projects the states on free atoms' orbitals, made orthogonal by Löwdin's method, and our own script averages over energy, so counts and shares are approximate.", "A shell's centre is the mean energy of the middle 80% of its filled states, over all its element's atoms, and its marks are the means around their 10% and 90% points. Its count includes its share of the bonds, so a formally empty shell has one too.", "What a shell has below the lowest energy that is counted, as in the 2s bands of N, O and F, is left out, so its count can be short.", "In our tests against measurement (in arXiv:1505.05245 and arXiv:2007.11150), r²SCAN put the d states of Zn and Cd 1.6 to 3.2 eV too high.", "Energies are from the valence-band top, and states are counted down to −12 eV, or −17 for Zn 3d. A shell may have gaps between its marks, so its centre is a mean and needn't be a level. Weight in a distant band can pull a mark far out, and the centre too.", "The U lowers the filled states of the shell that it acts on and raises the empty ones, so these figures depend on its size.", "The shares of the highest filled and the lowest empty state are means over any states that are degenerate with them. Those within 0.3 eV can differ, since a flatter band nearby can outweigh that state.", "The rest of the states lies in shells that aren't named, such as most elements' outer s, or in no orbital, as between the atoms. Most metals' empty p shells aren't projected on, so their neighbours' counts and shares take in part of that weight.", "The remaining notes are on the crystal's structure and ground state.", "In our tests on five chlorides and bromides, the gap in r²SCAN with a U was up to 1.5 eV too narrow. We have tested no fluoride, whose gap may be several eV too narrow.", "r²SCAN+U can choose the wrong magnetic order, or give one to a crystal that really has none."], "caution": "The crystal's structure or ground state is in some doubt; see the notes after the results.", "values": {"filled_shells": {"Zn 3d": {"electrons_per_atom": 9.9, "centre_eV": -2.93, "lower_mark_eV": -4.5, "upper_mark_eV": -1.0}, "Co 3d": {"electrons_per_atom": 6.6, "centre_eV": -4.41, "lower_mark_eV": -6.7, "upper_mark_eV": -0.7}, "F 2p": {"electrons_per_atom": 5.7, "centre_eV": -2.43, "lower_mark_eV": -5.0, "upper_mark_eV": -0.7}}, "shares_within_0.3_eV_of_the_valence_band_top_percent": {"F 2p": 59, "Co 3d": 25, "Zn 3d": 15, "the rest": 1}, "shares_within_0.3_eV_of_the_conduction_band_bottom_percent": {"Co 3d": 87, "F 2p": 12, "the rest": 1}, "shares_of_the_highest_filled_state_percent": {"F 2p": 59, "Co 3d": 23, "Zn 3d": 17, "the rest": 1}, "shares_of_the_lowest_empty_state_percent": {"Co 3d": 88, "F 2p": 11, "the rest": 1}}, "structure": {"cell": {"a": 5.034, "b": 9.684, "c": 7.316, "beta": 111.18}, "sites": [["Zn", "4e", -0.0208, -0.0094, 0.2222], ["Co", "4e", 0.4211, 0.2484, 0.0871], ["F", "4e", 0.0976, 0.1183, 0.0427], ["F", "4e", 0.2338, 0.6522, 0.861], ["F", "4e", 0.1832, 0.109, 0.4637], ["F", "4e", 0.3612, 0.5944, 0.2999], ["F", "4e", 0.3886, 0.1814, 0.8276]], "relaxed_in": "r²SCAN+U (U = 2.3 eV on Co)", "starting_structure": "a calculated one from the Alexandria database"}, "ground_state": {"method": "r²SCAN+U", "program": "our DFT code", "energy_above_hull_meV_per_atom": 40, "magnetic_order": "antiferromagnetic"}, "notes_on_the_results": {"notes": ["The remaining notes are on the crystal's structure and ground state.", "Another structure of this formula, one from the Materials Project in space group P-1, lies 7 meV per atom below the crystal.", "The electrons with a U may settle in several states, and this is the lowest that a search found in this cell."]}, "run_times": {"this_property": ["Our DFT code, r²SCAN+U single point with density of states (28 atoms, 72 k-points, 576-point k-mesh for the density of states, spin-polarised): 9.4 min on 16 vCPUs (Intel Xeon)."]}}